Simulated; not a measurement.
{"formula": "Ga4GeSb2Te", "space_group": "I-42m", "property": "point defect", "of": {"defect": "Te vacancy"}, "method": {"name": "DD-RSH-CAM supercell at one k-point, with the atoms held where r²SCAN+rVV10 left them after a search in PBEsol, and corrected for its size", "program": "VASP 6.6.1, with our DFT code for the band gap and the permittivities, and pydefect 0.10.1 for the correction", "known_error": "Seven anion vacancies' levels were 0.2 eV from measured ones on average."}, "notes": ["Charges from +2 to −4 were calculated, in a supercell of 48 atoms whose images lie 11.3 Å apart. There, at one mean-value k-point, away from Γ, VASP relaxed 24 defect structures with PBEsol, and then, with r²SCAN+rVV10, the best at each charge that the defect held. A relaxation stops, often at its first step in the second functional, once it is predicted to gain under 4 meV more in the first or 8 meV in the second, and that gain is counted. One that runs out of steps may have up to 50 meV left. The size correction (after Kumagai and Oba) uses a static permittivity of 16.1 to 16.5 by axis.", "VASP then ran DD-RSH-CAM on seven of the defect's structures and on the perfect cell, with the atoms held. Those are the states that were stable in r²SCAN or might become so, and the hybrid hasn't tested any other charge. The valence-band top is the perfect cell's highest level, moved by r²SCAN's step from its k-point to the true top, and the gap of 0.9 eV is DD-RSH-CAM's by our DFT code. These values leave out spin–orbit coupling, which narrows the ground state's gap by 0.19 eV. DD-RSH-CAM's share of exact exchange falls from 100% at short range to 7% at long range, which is the inverse of the crystal's electronic permittivity, and is half way between at 0.4 Å.", "Only the nearest neighbours are listed, so longer bonds may be left out.", "The remaining notes are on the crystal's structure and ground state.", "The ground state's two gaps alone don't show whether spin–orbit coupling has inverted the bands.", "Without spin–orbit coupling, a narrow gap in r²SCAN+rVV10 of a compound of Sb, Te, Hg or Tl can be too wide as well as too narrow.", "With spin–orbit coupling a gap in r²SCAN+rVV10 is usually too narrow, unless the bands are inverted, so it needn't be nearer the real one than the gap without."], "caution": "Some of these results are doubtful; see the notes after them.", "structure": {"cell": {"a": 6.022, "c": 12.047}, "sites": [["Ga", "8i", 0.228, 0.228, 0.1223], ["Ge", "2a", 0, 0, 0], ["Sb", "4d", 0, 0.5, 0.25], ["Te", "2b", 0, 0, 0.5]], "relaxed_in": "r²SCAN+rVV10", "starting_structure": "a calculated one, made by putting other elements into a structure from the Materials Project or the Crystallography Open Database and relaxing it with the learned potential PET-OMat"}, "values": {"host_band_gap_eV": 0.92, "stable_charges": [2, 0, -2], "further_charges_may_be_stable": true, "transition_levels": [{"charges": "+2/0", "above_valence_band_eV": 0.28, "below_conduction_band_eV": 0.65}, {"charges": "0/-2", "above_valence_band_eV": 0.86, "below_conduction_band_eV": 0.07}]}, "ground_state": {"method": "r²SCAN+rVV10", "program": "our DFT code", "energy_above_hull_meV_per_atom": 5, "magnetic_order": "none"}, "notes_on_the_results": {"notes": ["The study in r²SCAN has these doubts. A charge more negative than −2 would be unusual for this defect, and isn't counted. Its last electrons may be trapped on the host's atoms beside it. With the Fermi level at the conduction-band bottom, Sb on Te's site and a distant vacancy of Sb together cost 0.6 eV less, so there this vacancy may turn into such a pair. Whether a charge more negative than 0 is stable isn't known, since that turns on an energy that this method can't give. The hybrid ran only on its structures, so a level beside a charge of −3 isn't settled here either.", "As the Fermi level rises through the gap, the defect's charge goes from +2 to 0, then −2. (+2/0) lies 0.28 eV above the valence-band top and 0.65 eV below the conduction-band bottom. It takes more than one electron at once (negative U), and there the charge +1 lies 0.12 eV higher. (0/−2) lies 0.86 eV above the valence-band top and 0.07 eV below the conduction-band bottom. It takes more than one electron at once (negative U), and there the charge −1 lies 0.18 eV higher.", "Counting from the valence-band top, the study from r²SCAN+rVV10's energies, in HSE06's gap of 0.9 eV, has (+2/0) at 0.07 eV; (0/−3) at 0.59 eV; (−3/−4) at 0.87 eV. That puts (+2/0) 0.84 eV, (0/−3) 0.32 eV and (−3/−4) 0.04 eV below HSE06's conduction-band bottom. Not all of that study's levels are settled.", "At a charge of +2, its 4 nearest Ga (at first 2.75 Å away) move about 0.4 Å outwards. At a charge of 0, its 4 nearest Ga (at first 2.75 Å away) move by up to 0.4 Å outwards and 0.7 Å inwards. At a charge of −2, one Ga atom nearby moves 1.8 Å towards the site, and then has 2 Ga at 2.59 Å and 1 Ge at 2.62 Å.", "That near the valence-band top, and at so high a charge, (+2/0) may not lie in the gap at all, given the error of the correction for the cell's size. That near the conduction-band bottom, and at so high a charge, (0/−2) may not lie in the gap at all, given the error of the correction for the cell's size."]}, "run_times": {"this_property": ["Our DFT code, r²SCAN DFPT permittivity and Born charges with their ground state (8 atoms, 200 k-points, further k-points of its own for the field's response): 1.9 min on 4 vCPUs (AMD EPYC 9R05).", "Our DFT code, RPA@r²SCAN dielectric matrix at one q-point with its ground state (8 atoms, 4 k-points, 911 empty bands, 150 eV screening cutoff): 13 s on 16 vCPUs (AMD EPYC).", "Our DFT code, DD-RSH-CAM single point (8 atoms, 75 k-points): 29 s on 16 vCPUs (AMD EPYC).", "Our DFT code, DD-RSH-CAM's screened stand-in single point with band energies (8 atoms, 75 k-points, bands at 2 k-points): 46 s on 16 vCPUs (AMD EPYC).", "Our DFT code, r²SCAN single point, 2 runs (8 atoms): 8 s (75 k-points) and 9 s (200 k-points) on 4 vCPUs (Intel Xeon).", "Our DFT code, r²SCAN single point with band energies, 3 runs (8 atoms, 5×5×5 k-mesh): from 9 s (bands at 4 k-points) to 20 s (bands at 70 k-points) on 4 vCPUs (Intel Xeon), summing to 39 s.", "Our DFT code, HSE06 single point with band energies (8 atoms, 75 k-points, bands at 1 k-point): 53 s on 16 vCPUs (AMD EPYC).", "Our DFT code, r²SCAN DFPT Γ-point phonons, permittivity and Born charges with their ground state (8 atoms, 200 k-points, further k-points of its own for the field's response): 2.4 min on 16 vCPUs (Intel Xeon).", "pydefect, finite-size charge corrections, 32 runs: 2 to 3 s each on 4 vCPUs, summing to 74 s.", "Its runs, timed or not, include those on the perfect crystal, and the semilocal search for the defect's structures."]}}